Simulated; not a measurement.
{"formula": "Ba2IrPdN", "space_group": "P4/mmm", "property": "optical response and colour of a metal", "method": {"name": "r²SCAN+rVV10", "program": "dft", "known_error": "In our tests on 21 metals, its reflectance near 633 nm missed the measured one by 4 percentage points in the median, but by 19 to 28 in copper, TiN and AuAl₂, and in an earlier test by 38 in VN."}, "notes": ["The spectrum is that of independent particles, without local fields or spin–orbit coupling. The free electrons' damping isn't calculated, but taken as 0.1 eV. The transitions between bands are smeared by 0.1 eV, and their lifetimes, which would smooth peaks and dips, are left out.", "A reflectance is a flat surface's at normal incidence, and the colour is that of its mirror reflection in daylight. They and ε are means over polarisations. The film is free-standing and has that mean ε, and the sunlight is AM1.5G. The sphere is far smaller than the wavelength, and a value for a range is a mean over photon energy. The dip is the lowest clear local minimum from 390 to 750 nm, and its place is only rough.", "The lowest plasmon is taken as the first energy at which ε₁ rises through zero with an ε₂ under 2, or under 5 if that zero is sharp. The strongest peak of energy loss can lie far higher. Over 8 eV ε₁ often grazes zero, so the plasmon can be many eV wide, and another zero could have counted. Its energy hasn't been tested against measurement."], "caution": "Some of these results are doubtful; see the notes after them.", "values": {"unscreened_plasma_energy_of_free_electrons_eV": 4.0, "least_unscreened_plasma_energy_over_polarisations_eV": 1.26, "polarisation_of_plasmon_and_onset": "along c", "lowest_plasmon_eV": 10.99, "interband_onset_eV": null, "reflectance_percent": {"450 nm": 51, "550 nm": 46, "633 nm": 48, "650 nm": 47}, "permittivity_at_633_nm": {"ε1": 3.1, "ε2": 14}, "dip_in_reflectance": {"wavelength_nm": 720, "reflectance_percent": 44}, "interband_ε2": {"0.5 eV": 12, "0.75 eV": 12, "1 eV": 11, "1.25 eV": 10, "1.5 eV": 9.9, "2 eV": 13, "3 eV": 8.2, "5 eV": 3.8}, "colour_CIELAB": {"L*": 74, "a*": 1, "b*": -4, "C*": 4}, "sunlight_absorbed_by_an_opaque_piece_percent": 50, "daylight_through_a_10_nm_film_percent": 34, "width_of_hyperbolic_range_eV": 0.19, "absorption_of_a_small_sphere_in_water_um2_per_um3": {"400 to 700 nm": 21, "700 to 1350 nm": 5.9}, "mean_interband_ε2_from_800_to_2500_nm": 11}, "structure": {"cell": {"a": 5.716, "c": 3.729}, "sites": [["Ba", "2e", 0, 0.5, 0.5], ["Ir", "1a", 0, 0, 0], ["Pd", "1c", 0.5, 0.5, 0], ["N", "1b", 0, 0, 0.5]], "relaxed_in": "r²SCAN+rVV10", "starting_structure": "a calculated one from the Alexandria database"}, "ground_state": {"method": "r²SCAN+rVV10", "program": "dft", "energy_above_hull_meV_per_atom": 41, "magnetic_order": "none"}, "notes_on_the_results": {"notes": ["The free electrons' plasma energy is 4.00 eV (1.3 across c and 6.7 along c). The plasmon is given for light polarised along c, where the crystal conducts best. That polarisation's ε₁ first rises through zero at 4.29 eV, but with an ε₂ of 4.1 that is too damped to count as a plasmon. With such a loss a zero counts only if its width is under a fifth of its energy, and this one's width is 3.91 eV. The lowest zero that is sharp, or has little loss, is the plasmon at 10.99 eV.", "Up to 8 eV, the mean ε₂ of the transitions between bands has a local peak of 14 at 2.5 eV. For light polarised along c, the ε₂ of the transitions between bands is already over 1 at 0.3 eV, the lowest energy that is looked at, so no onset is given. A clear window, in which it stays under 1 just above the plasmon, is looked for only where the plasmon lies under 5 eV.", "At 633 nm, by axis, ε is 8.2 + 13i across c and −7.2 + 14i along c. Depending on the polarisation, it reflects 41% across c and 60% along c, a contrast of 19 points.", "The absorption of a small sphere of it in water has no strong, clear peak between 0.5 and 5 eV, but rises to 74 μm² per μm³ by 5 eV. The sphere's plasmon needs ε₁ near −3.5 and a small ε₂.", "From 0.53 eV to 0.72 eV the crystal is hyperbolic: ε₁ is negative for one polarisation and positive for another, and in both larger in size than ε₂. The loss matters least at 0.60 eV, where ε is 13 + 12i across c and −110 + 32i along c. Its lower end is set by the positive ε₁, and just beyond it ε is 12 + 12i across c. Its upper end is set by the positive ε₁, and just beyond it ε is 13 + 13i across c.", "Its free electrons move almost only along one direction. Such a metal often opens a gap by a Peierls distortion, which needs a larger cell or less symmetry than the relaxation allows."]}, "run_times": {"this_property": ["r²SCAN+rVV10 single point with independent-particle optics (5 atoms, 504 k-points, 252-point k-mesh for the optics, 86 bands, k·p interpolation between the k-points): 51 s on 4 vCPUs (AMD EPYC)."]}}